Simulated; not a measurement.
{"formula": "Na2Ti2Sb2O", "space_group": "I4/mmm", "property": "the elastic constants, and the bulk, shear and Young's moduli, in a hybrid", "method": {"name": "small strains in a hybrid, starting from the crystal as relaxed in B3LYP", "program": "dft", "run_in": "B3LYP", "by_quantity": ["bulk modulus: B3LYP, Hill's mean"], "in_general": "The crystal is strained slightly along each independent direction, in the hybrid that relaxed it and its own magnetic order. Each cell's atoms are relaxed on a coarse k-mesh, and r²SCAN's change of stress on a fine one corrects for that, except in a magnetic or correlated insulator, or where a strain nearly closes r²SCAN's gap. The moduli are Hill's means at 0 K. The DFT code relaxes the crystal and each strained cell's atoms, and gives the stresses. Our own scripts combine them and fit the constants.", "caveats": ["Those differ slightly, which adds to the error of any difference between the runs, and can by itself fail a check."]}, "caution": "Some of these results are doubtful; see the notes after them.", "values": {"bulk_modulus_in_GPa": 49, "shear_modulus_in_GPa": 33, "Young's_modulus_in_GPa": 80}, "structure": {"cell": {"a": 4.242, "c": 16.625}, "sites": [["Na", "4e", 0, 0, 0.1811], ["Ti", "4c", 0, 0.5, 0], ["Sb", "4e", 0, 0, 0.3796], ["O", "2a", 0, 0, 0]], "relaxed_in": "B3LYP", "starting_structure": "a measured one from the Crystallography Open Database"}, "notes_on_the_results": {"notes": ["The DFT code strained the relaxed crystal in B3LYP. Its largest moment is 0.75 μB. Its stresses are corrected for a coarse k-mesh by runs of r²SCAN. r²SCAN has next to no gap there, so a second coarse mesh checks that correction. With unscreened exchange a metal's shear constants may be further off.", "Elastic constants in GPa (atoms relaxed under strains of about 2%, x along a and y in the plane of a and b): C₁₁ = 113, C₁₂ = 53.5, C₁₃ = 22.3, C₃₃ = 59.4, C₄₄ = 24.6, C₆₆ = 64.5.", "A polycrystal, by Hill's mean: bulk modulus 49.5 GPa, shear modulus 32.7 GPa, Young's modulus 80.3 GPa, Poisson's ratio 0.23.", "With 147 k-points on the coarse mesh in place of 72, the bulk and shear moduli are 49.9 and 32.7 GPa, and single strains' stiffnesses move by up to 2%.", "Held at B3LYP's lattice and not its own, and with its atoms relaxed, r²SCAN gives a bulk modulus of 43.4 GPa and a shear modulus of 32.2 GPa."], "on_the_method": {"caveats": ["The DFT code strained the relaxed crystal in B3LYP. Its largest moment is 0.75 μB. Its stresses are corrected for a coarse k-mesh by runs of r²SCAN.", "r²SCAN has next to no gap there, so a second coarse mesh checks that correction. With unscreened exchange a metal's shear constants may be further off.", "With 147 k-points on the coarse mesh in place of 72, the bulk and shear moduli are 49.9 and 32.7 GPa, and single strains' stiffnesses move by up to 2%."]}}, "run_times": {"this_calculation": ["r²SCAN relaxation in a fixed cell for the elastic constants, 9 runs (7 atoms, 16×16×16 k-mesh, spin-polarised): from 98 s (4 steps) to 19 min (5 steps) on 16 vCPUs, summing to 66 min.", "B3LYP relaxation in a fixed cell for the elastic constants, 5 runs (7 atoms, 72 k-points, spin-polarised): from 3.3 min to 11 min (both of those: 4 steps) on 16 vCPUs (Intel Xeon), summing to 30 min.", "r²SCAN single point for the elastic constants, 18 runs (7 atoms, spin-polarised): from 6 s (72 k-points) to 14 s (147 k-points) on 4 vCPUs (AMD EPYC), summing to 2.8 min.", "r²SCAN single point for the elastic constants, 9 runs (7 atoms, 16×16×16 k-mesh, spin-polarised): 35 s to 8.2 min each on 16 vCPUs, summing to 25 min.", "B3LYP single point for the elastic constants, 4 runs (7 atoms, 147 k-points, spin-polarised): 4.0 to 5.2 min each on 16 vCPUs, summing to 18 min.", "Together these used 37 vCPU-hours."]}}